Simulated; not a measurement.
{"formula": "CuCdGaS3", "space_group": "Cm", "property": "point defect", "of": {"defect": "Ga vacancy"}, "method": {"name": "r²SCAN supercell at one k-point, searched from several starting structures in PBEsol, corrected for its size, and set against HSE06's band edges", "program": "VASP 6.6.1, with our DFT code for the band edges and the permittivity, and pydefect 0.10.1 for the correction", "known_error": "This sort of defect wasn't checked systematically, but donors' levels deeper than 0.1 eV were 0.4 eV from measured ones on average, and anion vacancies' 0.6 eV; formation energies were 0.5 eV off for Schottky and Frenkel pairs, nearly all in halides, and a like calculation of neutral oxygen vacancies was 0.8 eV off."}, "notes": ["Charges from +3 to −3 were calculated, in a supercell of 48 atoms whose images lie 9.5 Å apart. There, at one mean-value k-point, away from Γ, VASP relaxed 34 defect structures with PBEsol, and then, with r²SCAN, the best at each charge that the defect held. A relaxation stops, often at its first step in the second functional, once it is predicted to gain under 4 meV more in the first or 8 meV in the second, and that gain is counted. One that runs out of steps may have up to 50 meV left. The size correction (after Kumagai and Oba) uses a static permittivity of 9.8 to 11.1 by axis.", "The remaining notes are on the crystal's structure and ground state.", "r²SCAN puts Cu's and Ag's filled d levels too high, so such a compound's gap is typically 0.6 to 1.1 eV too narrow, and can close."], "caution": "Some of these results are doubtful; see the notes after them.", "values": {"host_band_gap_eV": 1.42, "stable_charges": [0, -2, -3], "further_charges_may_be_stable": true, "transition_levels": [{"charges": "0/-2", "above_valence_band_eV": null, "below_conduction_band_eV": null}, {"charges": "-2/-3", "above_valence_band_eV": 1.4, "below_conduction_band_eV": 0.01}], "formation_energy_with_fermi_level_at_valence_band_top_eV": {"+1": 2.27, "0": null, "-1": 2.29, "-2": 2.82, "-3": 4.22}, "formation_energy_with_fermi_level_in_mid_gap_eV": 1.4, "growth_for_these_energies": {"favours_the_defect": "most", "chemical_potentials_from_elements_at_0_K_eV": {"Ga": -2.19}, "in_equilibrium_with": ["the phases into which the crystal would decompose, in its place", "elemental S", "solid CuGaS₂ from the Materials Project", "solid Cu₂GaS₃ from Alexandria"]}, "opposite_growth": {"chemical_potentials_from_elements_at_0_K_eV": {"Ga": -0.3}, "in_equilibrium_with": ["the phases into which the crystal would decompose, in its place", "solid CuGaS₂ from the Materials Project", "solid Cu₃Ga from the Materials Project", "solid GaS from the Materials Project"], "adds_to_formation_energy_eV": 1.89}, "unpaired_electrons": {"0": 1, "-2": 1, "-3": 0}}, "structure": {"cell": {"a": 12.859, "b": 3.847, "c": 5.548, "beta": 115.39}, "sites": [["Cu", "2a", 0, 0, 0], ["Cd", "2a", 0.3315, 0, 0.3166], ["Ga", "2a", 0.6579, 0, 0.6318], ["S", "2a", 0.1497, 0, 0.87], ["S", "2a", 0.5075, 0, 0.2279], ["S", "2a", 0.8307, 0, 0.6121]], "relaxed_in": "r²SCAN", "starting_structure": "a calculated one, made by putting other elements into a structure from the Materials Project or the Crystallography Open Database and relaxing it with the learned potential PET-OMat"}, "ground_state": {"method": "r²SCAN", "program": "our DFT code", "energy_above_hull_meV_per_atom": 28, "magnetic_order": "none"}, "notes_on_the_results": {"notes": ["Aligned by the mean electrostatic potential, HSE06's valence-band top lies 0.68 eV below r²SCAN's, and its conduction-band bottom 0.17 eV above r²SCAN's, whose gap is 0.57 eV with the supercell's settings. Unless it is said below, a deep level stays put while those edges move, so its depth changes by that edge's shift.", "No positive state was found to be stable in the gap (though the crossing (+2/0) lies only 0.27 eV inside the valence band). It isn't clear whether one of its orbitals shifts with a band edge from r²SCAN to HSE06, which leaves its acceptor level (between 0.07 and 0.54 eV above the valence-band top) unsettled.", "At a charge of −3, its 4 nearest S (at first 2.25 to 2.36 Å away) move about 0.05 Å inwards. At a charge of −2, with one unpaired electron and 63% of the atoms' spin on one S and two Cu, its 4 nearest S (at first 2.25 to 2.36 Å away) move about 0.05 Å inwards. At a charge of 0, with one unpaired electron and 35% of the atoms' spin on two Cu, one S atom nearby moves 1.4 Å towards the site, and then has 1 S at 2.11 Å.", "At a charge of +1 it or the atoms near it can rearrange, but the best such structure that was found misses being stable by 0.54 eV where it comes nearest: one S atom nearby moves 2.0 Å, into the empty site, and then has 2 S at 2.10 to 2.17 Å.", "These energies put the crystal 28 meV per atom above its competing phases of other formulas, which is within the functional's error, so it is taken as level with them, which narrows the chemical potentials' range or fixes them.", "At a charge of 0 the defect can capture an electron from the conduction-band bottom, which frees 0.85 eV. Its luminescence isn't settled, since its level (0/−1) turns on whether one of its orbitals moves with a band edge, which is in doubt, so these numbers are only for information. The atoms then move, by 1.5 amu^½ Å in mass-weighted distance, and give 0.13 eV to phonons, so the emission peaks at 0.73 eV. Of that relaxation, 0.08 eV is the correction for the cell's size, mostly for the ions' polarisation beyond it. The motion and its forces are only those within the cell. They relax too little within the cell for the phonons' energy to be told from noise, but by a classical estimate the band is 0.19 eV wide at half its height at 300 K. As it came, that energy is 28 meV, for a Huang–Rhys factor of 4.5, which is only for information. The two states' parabolas cross 1.0 eV up, which is the classical barrier to capture without light. Any error in HSE06's gap passes into these energies. This capture is at the level (0/−1), 0.56 eV above the valence-band top and 0.85 eV below the conduction-band bottom. That isn't among the levels above, since the state at a charge of −1 misses being stable by 0.02 eV where it comes nearest. In that state, one S atom nearby moves 1.3 Å towards the site, and then has 1 S at 2.12 Å and 2 Cd at 2.58 Å.", "At a charge of −1 or above, the vacancy's holes can bond the anions around it in many ways. So further starting structures brought those anions together, or moved one towards the empty site. The most promising new structures, if any, were also relaxed in r²SCAN, and count where it finds them clearly lower. A still lower one isn't ruled out. That near the conduction-band bottom, and at so high a charge, (−2/−3) may not lie in the gap at all, given the error of the correction for the cell's size.", "With the Fermi level at the conduction-band bottom, Cu on Ga's site and a distant vacancy of Cu together cost 1.4 eV less, so there this vacancy may turn into such a pair.", "These numbers aren't settled, and are only for information. With the Fermi level at the valence-band top, the formation energy came out at 2.26 eV at a charge of +2 and 1.73 eV at 0. Counted from the valence-band top, the runs put the level (0/−2) at 0.54 eV.", "With the Fermi level at the valence-band top, the formation energy is 3.43 eV at a charge of +3. By these runs that charge is never stable, and in a larger cell the defect may not keep it.", "With the Fermi level less than 0.01 eV below the conduction-band bottom its energy is below zero, so it would form until it had pushed the Fermi level back.", "The size correction reaches 2.3 eV, so the energy at a charge of −3 is less sure. The level (−2/−3) lies inside r²SCAN's own conduction band, and would leave the gap if it moved with that edge to HSE06's. The depth of the level (−2/−3) is nearly all the valence-band top's move to HSE06's and the size correction, so it may in truth be shallow. Only the nearest neighbours are listed, so longer bonds may be left out."]}, "run_times": {"this_property": ["Our DFT code, r²SCAN single point (6 atoms, 64 k-points): 9 s on 4 vCPUs (AMD EPYC).", "Our DFT code, HSE06 single point with band energies (6 atoms, 135 k-points, bands at 1 k-point): 70 s on 16 vCPUs (AMD EPYC).", "Our DFT code, r²SCAN single point with band energies (6 atoms, 144 k-points, bands at 4 k-points): 10 s on 4 vCPUs (AMD EPYC).", "Our DFT code, r²SCAN DFPT Γ-point phonons, permittivity and Born charges with their ground state (6 atoms, 320 k-points, further k-points of its own for the field's response): 63 s on 16 vCPUs (AMD EPYC).", "pydefect, finite-size charge corrections, 48 runs: 2 to 4 s each on 4 vCPUs, summing to 2.2 min.", "Its runs, timed or not, include those on the perfect crystal, and any on an element, but not those behind its hull of competing phases."]}}